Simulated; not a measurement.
{"formula": "Pb3(PO4)2", "space_group": "C2/c", "property": "orbital make-up of the electronic states", "method": {"name": "r²SCAN+rVV10, with Löwdin's projections of the states", "program": "our DFT code", "known_error": "In our tests on 61 crystals, our DFT code and VASP agreed within 0.05 eV on a centre and 1 point on a share nine times in ten, but another choice of orbitals often changes a share by 10 to 60% of itself, and typically moves a centre by 0.1 eV, or by 0.3 for an early metal's d and 0.7 for a metal's p."}, "notes": ["Our DFT code projects the states on free atoms' orbitals, made orthogonal by Löwdin's method, and our own script averages over energy, so counts and shares are approximate.", "A shell's centre is the mean energy of the middle 80% of its filled states, over all its element's atoms, and its marks are the means around their 10% and 90% points. Its count includes its share of the bonds, so a formally empty shell has one too.", "What a shell has below the lowest energy that is counted, as in the 2s bands of N, O and F, is left out, so its count can be short.", "Energies are from the valence-band top, and states are counted down to −12 eV, or −17 for Pb 6s. A shell may have gaps between its marks, so its centre is a mean and needn't be a level. Weight in a distant band can pull a mark far out, and the centre too.", "The shares of the highest filled and the lowest empty state are means over any states that are degenerate with them. Those within 0.3 eV can differ, since a flatter band nearby can outweigh that state.", "The rest of the states lies in shells that aren't named, such as most elements' outer s, or in no orbital, as between the atoms.", "These states are calculated without spin–orbit coupling, which would split Pb 6p.", "The remaining notes are on the crystal's structure and ground state.", "The gap in r²SCAN+rVV10 is typically 20 to 30% too narrow, by our tests.", "With spin–orbit coupling a gap in r²SCAN+rVV10 is usually too narrow, so it needn't be nearer the real one than the gap without."], "values": {"filled_shells": {"Pb 6s": {"electrons_per_atom": 1.9, "centre_eV": -5.11, "lower_mark_eV": -8.2, "upper_mark_eV": -0.8}, "Pb 6p": {"electrons_per_atom": 0.9, "centre_eV": -3.85, "lower_mark_eV": -7.1, "upper_mark_eV": -1.4}, "P 3p": {"electrons_per_atom": 1.0, "centre_eV": -5.16, "lower_mark_eV": -6.5, "upper_mark_eV": -3.3}, "O 2p": {"electrons_per_atom": 5.0, "centre_eV": -2.9, "lower_mark_eV": -6.5, "upper_mark_eV": -0.8}}, "shares_within_0.3_eV_of_the_valence_band_top_percent": {"O 2p": 77, "Pb 6s": 20, "Pb 6p": 1, "the rest": 2}, "shares_within_0.3_eV_of_the_conduction_band_bottom_percent": {"Pb 6p": 73, "O 2p": 8, "P 3p": 2, "Pb 6s": 2, "the rest": 15}, "shares_of_the_highest_filled_state_percent": {"O 2p": 76, "Pb 6s": 21, "Pb 6p": 1, "the rest": 2}, "shares_of_the_lowest_empty_state_percent": {"Pb 6p": 75, "O 2p": 5, "Pb 6s": 3, "P 3p": 2, "the rest": 15}}, "structure": {"cell": {"a": 13.748, "b": 5.689, "c": 9.337, "beta": 102.5}, "sites": [["Pb", "4e", 0, 0.2124, 0.25], ["Pb", "8f", 0.1839, 0.3089, 0.6498], ["P", "8f", 0.103, 0.2486, 0.9473], ["O", "8f", 0.011, 0.2288, 0.5814], ["O", "8f", 0.1351, 0.4699, 0.8713], ["O", "8f", 0.1447, 0.2767, 0.1148], ["O", "8f", 0.1465, 0.0289, 0.8876]], "relaxed_in": "r²SCAN+rVV10", "starting_structure": "a measured one from the Crystallography Open Database"}, "ground_state": {"method": "r²SCAN+rVV10", "program": "our DFT code", "energy_above_hull_meV_per_atom": 0, "magnetic_order": "none"}, "run_times": {"this_property": ["Our DFT code, r²SCAN+rVV10 single point with density of states (26 atoms, 75 k-points, 726-point k-mesh for the density of states): 71 s on 16 vCPUs (AMD EPYC)."]}}